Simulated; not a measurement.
{"formula": "Sr2MgCu4Si3", "space_group": "P-4m2", "property": "optical response and colour of a metal", "method": {"name": "r²SCAN", "program": "dft", "known_error": "In our tests on 21 metals, its reflectance near 633 nm missed the measured one by 4 percentage points in the median, but by 19 to 28 in copper, TiN and AuAl₂, and in an earlier test by 38 in VN."}, "notes": ["The spectrum is that of independent particles, without local fields or spin–orbit coupling. The free electrons' damping isn't calculated, but taken as 0.1 eV. The transitions between bands are smeared by 0.1 eV, and their lifetimes, which would smooth peaks and dips, are left out.", "A reflectance is a flat surface's at normal incidence, and the colour is that of its mirror reflection in daylight. They and ε are means over polarisations. The film is free-standing and has that mean ε, and the sunlight is AM1.5G. The sphere is far smaller than the wavelength, and a value for a range is a mean over photon energy.", "r²SCAN puts the filled d bands of Cu too high, so any transitions from them begin too low, in a true metal by some tenths of an eV.", "The lowest plasmon is taken as the first energy at which ε₁ rises through zero with an ε₂ under 2, or under 5 if that zero is sharp. The strongest peak of energy loss can lie far higher. Over 8 eV ε₁ often grazes zero, so the plasmon can be many eV wide, and another zero could have counted. Its energy hasn't been tested against measurement."], "structure": {"cell": {"a": 4.224, "c": 10.108}, "sites": [["Sr", "2g", 0, 0.5, 0.262], ["Mg", "1a", 0, 0, 0], ["Cu", "1c", 0.5, 0.5, 0.5], ["Cu", "1d", 0, 0, 0.5], ["Cu", "2g", 0, 0.5, 0.8601], ["Si", "1b", 0.5, 0.5, 0], ["Si", "2g", 0, 0.5, 0.6214]], "relaxed_in": "r²SCAN", "starting_structure": "a calculated one from the Alexandria database"}, "values": {"unscreened_plasma_energy_of_free_electrons_eV": 4.71, "least_unscreened_plasma_energy_over_polarisations_eV": 4.54, "polarisation_of_plasmon_and_onset": "none, as they are those of the mean ε", "lowest_plasmon_eV": 13.67, "interband_onset_eV": null, "reflectance_percent": {"450 nm": 43, "550 nm": 48, "633 nm": 57, "650 nm": 58}, "permittivity_at_633_nm": {"ε1": -5.1, "ε2": 10}, "interband_ε2": {"0.5 eV": 52, "0.75 eV": 33, "1 eV": 24, "1.25 eV": 17, "1.5 eV": 16, "2 eV": 9.2, "3 eV": 9.6, "5 eV": 6.4}, "plasmonic_quality_−ε1/ε2_at_633_nm": 0.51, "colour_CIELAB": {"L*": 76, "a*": 4, "b*": 7, "C*": 8}, "sunlight_absorbed_by_an_opaque_piece_percent": 41, "daylight_through_a_10_nm_film_percent": 43, "width_of_hyperbolic_range_eV": 0.0, "absorption_of_a_small_sphere_in_water_um2_per_um3": {"400 to 700 nm": 24, "700 to 1350 nm": 7.1}, "mean_interband_ε2_from_800_to_2500_nm": 26}, "ground_state": {"method": "r²SCAN", "program": "dft", "energy_above_hull_meV_per_atom": 75, "magnetic_order": "none"}, "notes_on_the_results": {"notes": ["The free electrons' plasma energy is 4.71 eV (4.8 across c and 4.5 along c). The mean ε₁ first rises through zero at 2.29 eV, but with an ε₂ of 8.8 that is too damped to count as a plasmon. The lowest zero that is sharp, or has little loss, is the plasmon at 13.67 eV. By axis, the lowest plasmons are: none under 8 eV (a zero at 2.05 eV is too damped) across c and 2.79 eV along c.", "Up to 8 eV, the mean ε₂ of the transitions between bands has local peaks of 12 at 2.8 eV and 11 at 3.7 eV. It is already over 1 at 0.3 eV, the lowest energy that is looked at, so no onset is given. A clear window, in which it stays under 1 just above the plasmon, is looked for only where the plasmon lies under 5 eV.", "At 633 nm, by axis, ε is −1.1 + 11i across c and −13 + 7.1i along c. Depending on the polarisation, it reflects 47% across c and 78% along c, a contrast of 32 points by the unrounded values.", "Between 0.5 and 5 eV, a small sphere of it in water absorbs with its most prominent peak at 2.61 eV, where its cross-section for each volume is 30 μm² per μm³ and ε is −2.3 + 4.3i for the polarisation that absorbs most. By 5 eV that cross-section has risen further, to 83. The sphere's plasmon needs ε₁ near −3.5 and a small ε₂.", "From 2.05 eV to 3.28 eV, ε₁ is negative for one polarisation and positive for another, and that is the widest of several such stretches. But to count as hyperbolic it has to be larger in size than ε₂ in both, and no such range is 0.05 eV wide. Within that stretch it comes nearest at 2.44 eV, where ε is 4.5 + 12i across c and −4.0 + 4.6i along c."]}, "run_times": {"this_property": ["r²SCAN single point with independent-particle optics (10 atoms, 300 k-points, 75-point k-mesh for the optics, 125 bands, k·p interpolation between the k-points): 79 s on 4 vCPUs (Intel Xeon)."]}}